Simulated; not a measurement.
{"film": "amorphous In–Ga–Zn oxide (In:Ga:Zn = 3:1:2)", "defect": "none", "method": "Plane-wave PAW DFT in VASP 6.6.1, with the potentials In_d, Ga_d_GW, Zn, O and H, at 450 eV, in a periodic amorphous cell of about 72 metal atoms, made self-consistent at the one k-point (¼, ¼, ¼). Each run begins with a rough one in PBEsol, which in a charged cell gives a BRMIX warning, as it starts from neutral atoms. Every run is a single point at a structure that r²SCAN relaxed in our DFT code, in a cell that a learned potential had quenched. r²SCAN and LAK are meta-GGAs, and HSE06 is a screened hybrid. A quadrupole coupling, as NMR sees it, is C_Q = eQV_zz/h, where V_zz is the largest principal value in size of the electric field gradient at the nucleus, with the atoms at rest and no spin. η is that tensor's asymmetry, from 0 to 1, and near 1 the sign of C_Q means little. Q is 2.85783 for ²H, −25.58 for ¹⁷O, 772 for ¹¹⁵In, 107 for ⁷¹Ga and 122 for ⁶⁷Zn, in mb (Pyykkö, Mol. Phys. 116, 1328, 2018), the last good to 8%. The cores are frozen, so their polarisation is left out. Semicore r²SCAN frees the s and p shells under the metals' d shells, with their _sv_GW potentials at 520 eV. In, Ga and Zn count as bonded to O within 2.65, 2.35 and 2.5 Å, and to H within 2.45, 2.2 and 2.25, and H to O within 1.3.", "film's_making": "The film is modelled by 7 cubic, periodic and stoichiometric cells of 168 atoms, with no surface and no hydrogen of their own. A learned potential cooled each from a melt, at 10 K/ps from 1,900 to 700 K, at no pressure. 1 more of this film's cells was dropped for beginning to crystallise. r²SCAN relaxed the cells to zero pressure, though a cube keeps a shear stress of about 1 GPa, and aged them: it put a vacancy (neutral, and +2) or a proton at each O, or a hydride beside each metal atom, relaxed, undid that and relaxed again, and kept any form that was over 0.04 eV lower with no O–O or metal–metal bond. A wider search can still find lower ones. A sputtered or ALD film isn't made so, and its structure may differ.", "known_errors": "Against PySCF's r²SCAN with all electrons in 11 small molecules, the gradients at In, Ga and Zn were on average 10 to 12% too small with the usual potentials, and 2 to 4% with semicore ones, which free the next s and p shells. With either they were about 4% too small at O, and 3% too large at H. In four cells of amorphous InGaZnO₄, semicore potentials raised In's by 10%, Ga's by 9% and Zn's by 4%. No value here is corrected for that. In five defects' cells with the usual potentials, a cutoff of 600 eV or four k-points moved an element's in r²SCAN by under 1% on average. No larger cell was tried, and no second code has repeated a film.", "lab_check": "Against seven measured couplings of Zn, Ga and O in crystalline oxides and hydroxides, r²SCAN's median miss was 20%, which misses our bar of 15%, LAK's 20% and HSE06's 18%. r²SCAN's were 20 to 26% too small at three Ga, 43% at the one Zn, and up to 17% too large at three O. With semicore potentials, which we tried afterwards, its median miss was 18%. We found none at In or H, or in a film.", "series": "Quadrupole couplings: perfect cells of amorphous In–Ga–Zn oxide (In:Ga:Zn = 3:1:2)", "cell": {"name": "cell 7", "atoms": "In36 Ga12 Zn24 O96", "side_Å": 12.89, "film's_density_g/cm³": 6.19}, "¹¹⁵In": {"columns": "the atom (and its neighbours), its shortest and longest bonds in Å, C_Q in MHz in r²SCAN, LAK, HSE06 and semicore r²SCAN, and η in r²SCAN", "rows": ["0 (6 O) 2.06 2.32 216 214 227 -235 0.97", "1 (6 O) 2.06 2.57 -346 -345 -366 -370 0.39", "2 (6 O) 1.99 2.54 -430 -428 -455 -448 0.58", "3 (5 O) 2.05 2.37 234 232 247 242 0.60", "4 (5 O) 2.09 2.19 -172 -170 -182 -191 0.87", "5 (5 O) 2.12 2.34 126 125 132 143 0.78", "6 (6 O) 2.12 2.27 -122 -120 -130 -132 0.93", "7 (6 O) 2.06 2.58 293 291 308 316 0.97", "8 (5 O) 2.00 2.33 -310 -307 -329 -333 0.45", "9 (7 O) 2.10 2.64 269 268 281 288 0.86", "10 (6 O) 2.10 2.30 158 158 165 158 0.70", "11 (6 O) 2.13 2.40 209 207 218 217 0.75", "12 (6 O) 2.14 2.23 -112 -111 -118 127 0.94", "13 (5 O) 2.04 2.23 249 244 262 264 0.55", "14 (6 O) 2.08 2.54 -147 -147 -154 -159 0.68", "15 (5 O) 2.05 2.34 -158 -156 -167 -165 0.97", "16 (5 O) 2.08 2.27 -205 -203 -215 -228 0.43", "17 (5 O) 2.12 2.18 172 170 181 196 0.88", "18 (5 O) 2.05 2.45 -319 -317 -340 -341 0.75", "19 (6 O) 2.13 2.28 75 74 78 79 0.81", "20 (5 O) 2.08 2.16 205 203 214 223 0.39", "21 (6 O) 2.04 2.29 -266 -267 -278 -278 0.43", "22 (6 O) 2.13 2.42 244 243 258 267 0.33", "23 (5 O) 2.07 2.28 -215 -212 -228 -233 0.56", "24 (6 O) 2.17 2.28 -69 -69 -72 -86 0.87", "25 (6 O) 2.14 2.38 -132 -131 -139 -143 0.25", "26 (5 O) 2.08 2.22 117 117 125 134 0.66", "27 (6 O) 2.08 2.36 -282 -281 -295 308 0.95", "28 (5 O) 2.04 2.34 -381 -379 -404 -398 0.57", "29 (6 O) 2.09 2.32 233 232 245 247 0.47", "30 (6 O) 2.06 2.39 -261 -259 -278 -274 0.35", "31 (6 O) 2.11 2.33 -66 -65 -70 -68 0.67", "32 (6 O) 2.09 2.35 -282 -280 -297 -292 0.29", "33 (6 O) 2.11 2.26 160 159 168 178 0.76", "34 (6 O) 2.12 2.40 303 302 317 319 0.42", "35 (6 O) 2.08 2.43 250 249 262 278 0.65"], "mean_size_of_C_Q_MHz": {"all": {"r²SCAN": 216, "LAK": 215, "HSE06": 228, "semicore r²SCAN": 232}, "the 13 with 5 O": {"r²SCAN": 220, "LAK": 218, "HSE06": 233, "semicore r²SCAN": 238}, "the 22 with 6 O": {"r²SCAN": 212, "LAK": 211, "HSE06": 223, "semicore r²SCAN": 226}}}, "⁷¹Ga": {"columns": "the atom (and its neighbours), its shortest and longest bonds in Å, C_Q in MHz in r²SCAN, LAK, HSE06 and semicore r²SCAN, and η in r²SCAN", "rows": ["36 (4 O) 1.82 1.88 -12.6 -12.7 -13.2 -13.9 0.92", "37 (5 O) 1.83 2.25 -23.7 -23.9 -24.5 -25.2 0.81", "38 (4 O) 1.82 1.89 8.4 8.5 8.9 9.3 0.76", "39 (4 O) 1.80 1.95 22.5 22.5 23.4 24.7 0.56", "40 (4 O) 1.83 1.90 12.6 12.7 13.3 13.6 0.74", "41 (4 O) 1.81 1.91 24.6 24.6 25.3 27.0 0.31", "42 (5 O) 1.81 2.06 -13.0 -13.3 -13.7 -14.1 0.58", "43 (4 O) 1.80 1.89 5.5 5.4 5.7 5.5 0.68", "44 (5 O) 1.85 2.06 -11.1 -11.2 -11.8 -12.0 0.21", "45 (4 O) 1.81 1.88 11.4 11.4 11.9 12.8 0.41", "46 (4 O) 1.83 1.90 18.8 18.8 19.4 20.4 0.47", "47 (4 O) 1.81 1.88 13.3 13.3 13.9 14.7 0.82"], "mean_size_of_C_Q_MHz": {"all": {"r²SCAN": 14.8, "LAK": 14.9, "HSE06": 15.4, "semicore r²SCAN": 16.1}, "the 9 with 4 O": {"r²SCAN": 14.4, "LAK": 14.4, "HSE06": 15.0, "semicore r²SCAN": 15.8}, "the 3 with 5 O": {"r²SCAN": 15.9, "LAK": 16.1, "HSE06": 16.7, "semicore r²SCAN": 17.1}}}, "⁶⁷Zn": {"columns": "the atom (and its neighbours), its shortest and longest bonds in Å, C_Q in MHz in r²SCAN, LAK, HSE06 and semicore r²SCAN, and η in r²SCAN", "rows": ["48 (3 O) 1.86 1.96 47.9 48.9 48.3 50.5 0.44", "49 (5 O) 1.97 2.15 -16.0 -16.3 -16.5 -16.4 0.56", "50 (4 O) 1.94 2.10 17.0 17.3 17.6 17.1 0.86", "51 (4 O) 1.95 2.08 12.0 -12.1 -12.5 -12.7 0.98", "52 (4 O) 1.92 2.03 18.1 18.5 18.3 19.9 0.74", "53 (4 O) 1.92 1.99 9.2 9.2 9.4 9.5 0.49", "54 (4 O) 1.91 2.12 27.9 28.5 28.3 28.6 0.47", "55 (4 O) 1.90 2.04 14.9 15.1 15.2 15.1 0.78", "56 (4 O) 1.91 1.98 14.2 14.5 14.4 14.1 0.43", "57 (4 O) 1.92 2.12 -27.7 -28.2 -28.7 -28.8 0.16", "58 (4 O) 1.90 2.07 9.8 9.9 10.1 10.7 0.13", "59 (4 O) 1.91 2.09 22.5 22.8 -23.9 23.4 1.00", "60 (5 O) 1.95 2.23 25.5 26.2 25.8 26.7 0.74", "61 (4 O) 1.93 2.11 -20.3 -20.7 -21.0 -20.1 0.86", "62 (5 O) 1.94 2.29 15.4 15.8 15.5 16.3 0.71", "63 (5 O) 1.96 2.32 -16.5 -16.9 -17.1 -17.5 0.66", "64 (4 O) 1.89 2.17 -24.8 -25.2 -25.5 -25.9 0.70", "65 (4 O) 1.94 2.06 14.6 14.7 14.8 14.8 0.61", "66 (4 O) 1.90 2.00 16.3 16.5 16.6 16.2 0.12", "67 (4 O) 1.95 2.07 -14.4 -14.7 -15.0 -15.1 0.63", "68 (4 O) 1.89 2.16 -29.1 -29.4 -30.7 -30.5 0.94", "69 (5 O) 1.93 2.32 21.1 21.7 21.9 21.2 0.47", "70 (4 O) 1.86 2.19 -32.6 -32.9 -34.1 -33.7 0.79", "71 (4 O) 1.91 2.05 32.6 33.2 33.0 33.9 0.24"], "mean_size_of_C_Q_MHz": {"all": {"r²SCAN": 20.8, "LAK": 21.2, "HSE06": 21.4, "semicore r²SCAN": 21.6}, "the 18 with 4 O": {"r²SCAN": 19.9, "LAK": 20.2, "HSE06": 20.5, "semicore r²SCAN": 20.6}, "the 5 with 5 O": {"r²SCAN": 18.9, "LAK": 19.4, "HSE06": 19.4, "semicore r²SCAN": 19.6}}}, "¹⁷O": {"columns": "the atom (and its neighbours), its shortest and longest bonds in Å, C_Q in MHz in r²SCAN, LAK, HSE06 and semicore r²SCAN, and η in r²SCAN", "rows": ["72 (In3) 2.12 2.23 2.16 2.04 2.26 2.16 0.64", "73 (InGaZn) 1.81 2.17 5.21 4.87 5.44 5.22 0.40", "74 (In3Zn) 1.95 2.29 -1.94 -1.77 -2.14 -1.94 0.49", "75 (In2Zn2) 1.95 2.17 1.54 1.40 1.65 1.54 0.26", "76 (In2GaZn) 1.82 2.50 -3.08 -2.89 -3.24 -3.09 0.61", "77 (In2GaZn) 1.93 2.20 1.05 1.01 1.07 1.04 0.87", "78 (In3Zn) 2.04 2.19 -1.59 -1.51 -1.69 -1.58 0.71", "79 (InGaZn2) 1.87 2.38 2.08 2.01 2.21 2.09 0.88", "80 (In4) 2.10 2.32 -1.79 -1.67 -1.87 -1.78 0.93", "81 (In3Zn) 1.94 2.34 -1.80 -1.73 -1.88 -1.81 0.45", "82 (InGaZn2) 1.88 2.35 3.15 3.00 3.28 3.14 0.68", "83 (InGaZn2) 1.88 2.38 2.67 2.55 2.69 2.65 0.78", "84 (In3Zn) 2.09 2.31 -2.16 -2.08 -2.30 -2.17 0.58", "85 (In2GaZn) 1.81 2.32 -3.37 -3.16 -3.52 -3.38 0.73", "86 (In4) 2.09 2.54 -2.86 -2.65 -3.06 -2.85 0.95", "87 (In3Zn) 1.93 2.36 3.33 3.19 3.41 3.31 0.56", "88 (In3Zn) 2.12 2.24 -3.02 -2.92 -3.15 -2.99 0.59", "89 (In2GaZn) 1.92 2.12 -1.04 -1.04 -1.02 -1.03 0.61", "90 (InGaZn2) 1.83 2.27 -2.63 -2.61 -2.69 -2.64 0.53", "91 (In3Zn) 1.93 2.15 0.38 0.41 0.34 0.37 0.90", "92 (InGaZn) 1.81 2.17 4.40 4.14 4.57 4.40 0.59", "93 (In2GaZn) 2.04 2.25 4.28 4.08 4.42 4.27 0.69", "94 (In2Zn2) 2.05 2.16 -3.02 -2.85 -3.21 -3.00 0.66", "95 (In4) 2.20 2.39 3.43 3.09 3.70 3.45 0.61", "96 (In2Ga) 1.83 2.28 4.79 4.45 5.01 4.80 0.63", "97 (In4) 2.14 2.22 -2.05 -1.86 -2.21 -2.03 0.79", "98 (In3) 2.04 2.19 2.53 2.29 2.75 2.52 0.56", "99 (In2GaZn) 1.88 2.19 2.39 2.25 2.53 2.39 0.21", "100 (In2Zn) 1.90 2.08 4.39 4.12 4.59 4.37 0.61", "101 (GaZn3) 1.95 2.07 -3.15 -3.14 -3.23 -3.15 0.39", "102 (In2Ga) 1.88 2.13 3.31 3.02 3.56 3.31 0.35", "103 (In4) 2.10 2.27 2.23 2.10 2.32 2.23 0.77", "104 (In4) 2.12 2.22 -2.00 -1.86 -2.09 -1.98 0.72", "105 (InGaZn2) 1.90 2.23 1.82 1.72 1.95 1.82 0.83", "106 (In3Zn) 1.96 2.47 3.44 3.23 3.57 3.42 0.60", "107 (In4) 2.10 2.34 1.61 1.45 1.73 1.58 0.39", "108 (In3Zn) 2.09 2.16 3.03 2.76 3.24 3.01 0.59", "109 (In3Zn) 2.09 2.29 -2.20 -2.10 -2.36 -2.21 0.96", "110 (In4) 2.15 2.34 -1.62 -1.53 -1.71 -1.61 0.41", "111 (In2Zn2) 2.01 2.28 -1.52 -1.50 -1.54 -1.51 0.47", "112 (In3Ga) 1.89 2.37 4.64 4.41 4.83 4.64 0.11", "113 (In2GaZn) 1.90 2.33 2.98 2.87 3.00 2.94 0.57", "114 (In3Zn) 2.13 2.22 4.17 3.89 4.37 4.17 0.28", "115 (In4) 2.08 2.27 4.45 4.12 4.71 4.45 0.32", "116 (In3Zn) 1.99 2.31 2.68 2.53 2.78 2.67 0.84", "117 (InGaZn) 1.80 2.12 5.03 4.58 5.30 5.04 0.28", "118 (In2Zn) 1.95 2.06 4.95 4.68 5.14 4.92 0.49", "119 (In2GaZn) 1.87 2.45 -2.97 -2.89 -3.04 -2.98 0.49", "120 (In4) 2.10 2.40 -1.73 -1.65 -1.77 -1.71 0.34", "121 (In3Zn) 2.09 2.18 -1.62 -1.50 -1.73 -1.62 0.95", "122 (InGaZn) 1.83 2.08 5.05 4.65 5.28 5.06 0.09", "123 (In2GaZn) 1.86 2.30 2.79 2.55 3.02 2.80 0.23", "124 (InZn3) 1.97 2.14 2.12 2.00 2.21 2.11 0.90", "125 (InGaZn2) 1.85 2.54 3.62 3.41 3.71 3.61 0.51", "126 (In3) 2.05 2.13 3.66 3.35 3.85 3.66 0.40", "127 (In3Zn) 1.97 2.32 -3.87 -3.73 -3.98 -3.83 0.32", "128 (In2GaZn) 1.88 2.25 1.53 1.38 1.71 1.54 0.34", "129 (InGa2) 1.82 2.20 4.95 4.52 5.20 4.97 0.81", "130 (In2Zn) 1.97 2.11 4.42 4.08 4.64 4.41 0.57", "131 (InGa2Zn) 1.99 2.25 -3.20 -3.02 -3.35 -3.20 0.98", "132 (In2Zn) 1.94 2.13 -2.25 -2.11 -2.34 -2.23 0.46", "133 (GaZn3) 1.83 2.11 1.81 1.73 1.86 1.81 0.84", "134 (In2Ga2) 1.88 2.58 3.67 3.47 3.77 3.68 0.38", "135 (In2Zn2) 1.94 2.32 2.72 2.55 2.82 2.71 0.69", "136 (InGaZn) 1.85 2.16 4.52 4.18 4.74 4.52 0.46", "137 (In3Zn) 1.94 2.33 -3.39 -3.21 -3.52 -3.36 0.10", "138 (InGaZn) 1.82 2.13 5.44 5.12 5.64 5.44 0.31", "139 (In2Zn2) 1.89 2.40 -2.36 -2.23 -2.40 -2.35 0.08", "140 (In3Zn) 2.01 2.34 4.30 4.08 4.51 4.29 0.39", "141 (InZn2) 1.92 2.04 3.07 2.79 3.28 3.07 0.64", "142 (Zn3) 1.86 1.96 4.68 4.41 4.82 4.68 0.67", "143 (InZn2) 1.90 1.99 3.71 3.40 3.91 3.71 0.64", "144 (InGa2) 1.83 2.16 5.41 5.01 5.63 5.43 0.28", "145 (In2Ga2) 1.91 2.43 4.69 4.56 4.77 4.68 0.60", "146 (In2Ga2) 1.87 2.42 2.30 2.18 -2.41 2.30 0.97", "147 (In3Ga) 1.95 2.27 3.29 3.11 3.43 3.28 0.88", "148 (Ga3) 1.87 1.89 5.31 4.91 5.54 5.33 0.18", "149 (In2Zn) 2.01 2.14 -3.18 -2.98 3.36 3.16 1.00", "150 (In2Ga) 1.85 2.22 4.81 4.48 5.08 4.82 0.12", "151 (In2Zn2) 1.98 2.26 2.19 2.04 2.36 2.21 0.76", "152 (In3Zn) 1.94 2.26 -2.30 -2.14 -2.43 -2.27 0.56", "153 (In2Zn) 1.95 2.08 3.31 3.07 3.49 3.30 0.04", "154 (In2Zn2) 2.01 2.23 1.58 1.51 1.71 1.57 0.56", "155 (GaZn2) 1.81 1.90 5.25 5.04 5.38 5.26 0.46", "156 (In2Zn2) 1.89 2.64 1.42 1.43 -1.40 1.40 0.98", "157 (In2Zn2) 1.89 2.34 2.68 2.53 2.78 2.67 0.54", "158 (InGaZn2) 1.89 2.34 2.10 2.03 -2.20 2.10 0.96", "159 (GaZn2) 1.84 2.00 4.05 3.79 4.17 4.04 0.53", "160 (In2GaZn) 1.87 2.57 -2.60 -2.45 -2.69 -2.61 0.97", "161 (In3Zn) 2.13 2.20 1.24 -1.09 1.43 1.24 0.94", "162 (In4) 2.12 2.26 -1.49 -1.33 -1.61 -1.48 0.36", "163 (InZn3) 1.93 2.13 1.98 1.89 2.03 1.96 0.13", "164 (In2Ga) 1.84 2.15 3.57 3.30 3.81 3.58 0.45", "165 (In3Zn) 2.08 2.32 -3.24 -3.02 -3.43 -3.22 0.84", "166 (InGaZn) 1.85 2.19 4.44 4.14 4.65 4.44 0.33", "167 (InGaZn) 1.80 2.04 5.50 5.16 5.70 5.51 0.25"], "mean_size_of_C_Q_MHz": {"all": {"r²SCAN": 3.07, "LAK": 2.88, "HSE06": 3.21, "semicore r²SCAN": 3.06}, "the 29 with 3 metals": {"r²SCAN": 4.25, "LAK": 3.95, "HSE06": 4.45, "semicore r²SCAN": 4.25}, "the 67 with 4 metals": {"r²SCAN": 2.55, "LAK": 2.41, "HSE06": 2.67, "semicore r²SCAN": 2.55}}}, "run_times": ["r²SCAN ground state, with core levels and field gradients, in VASP (168 atoms): 721 s on 16 vCPUs (AMD EPYC).", "LAK ground state, with core levels and field gradients, in VASP (168 atoms): 786 s on 16 vCPUs (AMD EPYC).", "HSE06 ground state, with core levels and field gradients, in VASP (168 atoms): 3,042 s on 16 vCPUs (AMD EPYC).", "semicore r²SCAN ground state, with core levels and field gradients, in VASP (168 atoms): 2,037 s on 16 vCPUs (Intel Xeon)."]}